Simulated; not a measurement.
{"formula": "ZrZn2Ge2", "space_group": "Cmcm", "property": "band gap", "method": {"name": "HSE06, without phonons or spin–orbit coupling", "program": "dft", "known_error": "In our tests HSE06 closed several narrow gaps, of up to 0.3 eV, and an optical one of 0.75 eV. A zero can also be false where the real crystal has a lower symmetry."}, "structure": {"cell": {"a": 3.806, "b": 22.854, "c": 3.809}, "sites": [["Zr", "4c", 0, 0.1548, 0.25], ["Zn", "4c", 0, 0.5426, 0.25], ["Zn", "4c", 0, 0.9585, 0.25], ["Ge", "4c", 0, 0.3782, 0.25], ["Ge", "4c", 0, 0.7499, 0.25]], "relaxed_in": "r²SCAN", "starting_structure": "a calculated one from the Alexandria database"}, "values": {"band_gap_eV": 0.0}, "ground_state": {"method": "r²SCAN", "program": "dft", "energy_above_hull_meV_per_atom": 28, "band_gap_eV": 0.0, "magnetic_order": "none"}, "run_times": {"this_property": ["HSE06 single point with band energies (10 atoms, 100 k-points, bands at 13 k-points): 26 s on 16 vCPUs (AMD EPYC)."]}}